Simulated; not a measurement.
{"formula": "AgBSe2", "space_group": "P-1", "property": "spin–orbit splittings at the band edges", "method": {"name": "r²SCAN with spin–orbit coupling", "program": "dft", "known_error": "In our tests on 11 semiconductors with no atom heavier than tellurium, r²SCAN's split-off energies were typically 5% under the measured ones (in Carrier and Wei, arXiv:cond-mat/0403409), while its gaps are usually too narrow, and its spin splittings have had only one test against measurement (Sakano et al., arXiv:1205.3005)."}, "notes": ["The bands, and so the gap, were made self-consistent with spin–orbit coupling, with no atom moved.", "The crystal has an inversion, which with time reversal keeps every level twofold, so no band's spins are split.", "Coordinates of k are in the reciprocal axes of the conventional cell.", "The remaining notes are on the crystal's structure and ground state.", "r²SCAN+rVV10 puts Cu's and Ag's filled d levels too high, so such a compound's gap is typically 0.6 to 1.1 eV too narrow, and can close."], "caution": "The crystal's structure or ground state is in some doubt; see the notes after the results.", "values": {"r²SCAN_gap_without_the_coupling_eV": 1.49, "r²SCAN_gap_with_the_coupling_eV": 1.48, "valence_top_at": "near k = (0.41, 0.07, 0.41)", "conduction_bottom_at": "near k = (0.03, −0.13, 0.11)", "valence_spin_splitting_meV": 0, "valence_spin_splitting_coefficient_α_eV_Å": 0, "conduction_spin_splitting_meV": 0, "conduction_spin_splitting_coefficient_α_eV_Å": 0}, "structure": {"cell": {"a": 5.354, "b": 5.692, "c": 6.169, "alpha": 93.74, "beta": 90.78, "gamma": 100.59}, "sites": [["Ag", "2i", 0.1284, 0.3733, 0.1389], ["B", "2i", 0.1253, 0.1866, 0.5978], ["Se", "2i", 0.2178, -0.0046, 0.3367], ["Se", "2i", 0.3028, 0.4732, 0.7438]], "relaxed_in": "r²SCAN+rVV10", "starting_structure": "a calculated one from the Alexandria database"}, "ground_state": {"method": "r²SCAN+rVV10", "program": "dft", "energy_above_hull_meV_per_atom": 126, "magnetic_order": "none"}, "notes_on_the_results": {"notes": ["Without the coupling, neither edge is a threefold level that lies clear of the other bands, so no split-off energy is given.", "The remaining notes are on the crystal's structure and ground state.", "Another structure of this formula, one built by analogy with a form of CuBSe₂, in space group I-42d, lies 81 meV per atom below the crystal."]}, "run_times": {"this_property": ["r²SCAN single point, 2 runs (8 atoms): 10 s (48 k-points) and 24 s (210 k-points) on 4 vCPUs (AMD EPYC).", "r²SCAN single point with band energies (8 atoms, 48 k-points, bands at 149 k-points): 11 s on 16 vCPUs (AMD EPYC).", "r²SCAN single point with band energies, 2 runs (8 atoms, 48 k-points): 10 s (bands at 15 k-points) and 12 s (bands at 37 k-points) on 4 vCPUs (AMD EPYC).", "r²SCAN+SOC single point with band energies (8 atoms, 48 k-points, with a search for the band edges over many further k-points): 13 s on 16 vCPUs (Intel Xeon).", "Together these used 10 vCPU-minutes."]}}